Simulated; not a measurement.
{"formula": "SrAg4Ga2", "space_group": "Cmmm", "property": "plasma frequency and Fermi velocity", "method": {"name": "r²SCAN", "program": "The DFT code and BoltzTraP2 26.3.1", "known_error": "In our tests on 28 metals, its plasma frequencies missed the measured ones by 13% in the median and were mostly too high, most of all in the magnets Fe and FeSn, at 1.7 and 2.6 times the measured."}, "notes": ["BoltzTraP2 interpolated the bands from 1620 irreducible k-points. The sums over the Fermi surface are at 300 K, without spin–orbit coupling. The plasma frequency is Drude's, unscreened. All electrons are taken to have one mean free path λ, which isn't calculated. Correlations that make electrons heavier are left out."], "structure": {"cell": {"a": 4.563, "b": 13.783, "c": 4.575}, "sites": [["Sr", "2a", 0, 0, 0], ["Ag", "4i", 0, 0.314, 0], ["Ag", "4j", 0, 0.187, 0.5], ["Ga", "4j", 0, 0.4074, 0.5]], "relaxed_in": "r²SCAN", "starting_structure": "a calculated one from the Alexandria database"}, "values": {"plasma_frequency_eV": 5.7, "rms_fermi_velocity_1e5_m_per_s": 8.41, "resistivity_times_mean_free_path_1e-16_ohm_m2": 13.4, "lowest_plasma_frequency_eV": 5.41, "highest_plasma_frequency_eV": 6.03, "resistivity_times_mean_free_path_along_best_axis_1e-16_ohm_m2": 11.9, "resistivity_times_mean_free_path_along_worst_axis_1e-16_ohm_m2": 15.3}, "ground_state": {"method": "r²SCAN", "program": "dft", "energy_above_hull_meV_per_atom": 20, "magnetic_order": "none"}, "notes_on_the_results": {"notes": ["The plasma frequency is 6.03 eV along c, 5.64 along a and 5.41 along b, with a root mean square of 5.70. On their own k-mesh, these sums have 0.36 states per eV and atom at the Fermi level.", "The resistivity times λ is 11.9 × 10⁻¹⁶ Ω m² along c, 13.5 along a and 15.3 along b, with a harmonic mean of 13.4."]}, "run_times": {"this_property": ["r²SCAN single point with band energies (7 atoms, 288 k-points, bands at 99 k-points): 21 s on 4 vCPUs (AMD EPYC).", "r²SCAN single point with band energies, 7 runs (7 atoms, 288 k-points): from 13 s (bands at 261 k-points) to 16 s (bands at 810 k-points) on 16 vCPUs (AMD EPYC), summing to 1.7 min.", "BoltzTraP2, band interpolation and Boltzmann transport, 4 runs (7 atoms, 5 bands): from 8 s (99 irreducible k-points) to 21 s (1,620 irreducible k-points) on 4 vCPUs (AMD EPYC), summing to 48 s.", "Together these used 32 vCPU-minutes."]}}